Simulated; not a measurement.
{"formula": "Ti2CuH2", "space_group": "I4/mmm", "property": "Bader charges", "method": {"name": "r²SCAN, with Bader's analysis of the density", "program": "our DFT code", "known_error": "In our tests on over 100 crystals, our DFT code's and VASP's mean charges of an element differed by 0.01 e in the median, and by about 0.3 e at most, in perchlorates, where our DFT code's match a calculation with all the electrons."}, "notes": ["A Bader charge is not an oxidation state: in a salt it's usually smaller, and in an alloy it also counts how the atoms share the space.", "Our own script averages the atoms' charges, and gives any maximum of the density on a bond between two like atoms of a non-metal or metalloid to those atoms.", "Electrons between the atoms, as in an electride, count as an atom's unless the density has a maximum there."], "caution": "The crystal's structure or ground state is in some doubt; see the notes after the results.", "structure": {"cell": {"a": 3.115, "c": 10.305}, "sites": [["Ti", "4e", 0, 0, 0.3556], ["Cu", "2a", 0, 0, 0], ["H", "4d", 0, 0.5, 0.25]], "relaxed_in": "r²SCAN", "starting_structure": "a calculated one from the Open Quantum Materials Database"}, "values": {"mean_charges_e": {"Ti": 1.4, "Cu": -1.27, "H": -0.76}, "mean_basin_volumes_Å3": {"Ti": 10.2, "Cu": 18.2, "H": 5.7}}, "ground_state": {"method": "r²SCAN", "program": "our DFT code", "energy_above_hull_meV_per_atom": 53, "magnetic_order": "antiferromagnetic"}, "notes_on_the_results": {"notes": ["The remaining notes are on the crystal's structure and ground state.", "Only some starts reach its moments, and DFT often gives such a metal moments that the real one lacks, so this one's may not be real."]}, "run_times": {"this_property": ["Our DFT code, r²SCAN single point with Bader charges (10 atoms, 864 k-points, spin-polarised): 31 s on 4 vCPUs (AMD EPYC)."]}}